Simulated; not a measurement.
{"formula": "Ti4InBiN2", "space_group": "P-6m2", "property": "Bader charges", "method": {"name": "r²SCAN, with Bader's analysis of the density", "program": "our DFT code", "known_error": "In our tests on over 100 crystals, our DFT code's and VASP's mean charges of an element differed by 0.01 e in the median, and by about 0.3 e at most, in perchlorates, where our DFT code's match a calculation with all the electrons."}, "notes": ["A Bader charge is not an oxidation state: in a salt it's usually smaller, and in an alloy it also counts how the atoms share the space.", "Our own script averages the atoms' charges, and gives any maximum of the density on a bond between two like atoms of a non-metal or metalloid to those atoms.", "Electrons between the atoms, as in an electride, count as an atom's unless the density has a maximum there.", "The values leave out spin–orbit coupling."], "values": {"mean_charges_e": {"Ti": 1.41, "In": -0.85, "Bi": -0.83, "N": -1.98}, "mean_basin_volumes_Å3": {"Ti": 10.3, "In": 26.8, "Bi": 26.8, "N": 12.5}}, "structure": {"cell": {"a": 3.212, "c": 13.424}, "sites": [["Ti", "2g", 0, 0, 0.3275], ["Ti", "2h", "1/3", "2/3", 0.1776], ["In", "1a", 0, 0, 0], ["Bi", "1d", "1/3", "2/3", 0.5], ["N", "2i", "2/3", "1/3", 0.2525]], "relaxed_in": "r²SCAN", "starting_structure": "a calculated one from the Open Quantum Materials Database"}, "ground_state": {"method": "r²SCAN", "program": "our DFT code", "energy_above_hull_meV_per_atom": 110, "magnetic_order": "none"}, "run_times": {"this_property": ["Our DFT code, r²SCAN single point with Bader charges (8 atoms, 900 k-points): 29 s on 4 vCPUs (AMD EPYC)."]}}